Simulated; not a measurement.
{"formula": "MnSb2O6", "space_group": "P321", "property": "band gap and magnetic moments under pressure", "method": {"name": "r²SCAN+U (U = 1.7 eV on Mn), from cells of slightly less and more volume with the shape and atoms relaxed, at 0 K", "program": "dft", "known_error": "In our tests of r²SCAN on nine mostly stiff crystals without moments, the gap's dE/d ln V was on average 1.0 eV from the measured one and its dE/dP 7 meV per GPa, though a soft crystal's error per GPa can be many times that, and those tests say nothing of a magnet's slopes."}, "notes": ["The slopes leave out spin–orbit coupling, which can change them.", "The remaining notes are on the crystal's structure and ground state.", "In our tests on oxides of divalent Mn or Ni, the gap in r²SCAN with a U was mostly too narrow, by up to 1.8 eV.", "r²SCAN+U can choose the wrong magnetic order, or give one to a crystal that really has none."], "caution": "Some of these results are doubtful; see the notes after them.", "structure": {"cell": {"a": 8.84, "c": 4.737}, "sites": [["Mn", "3e", 0.3681, 0, 0], ["Sb", "1a", 0, 0, 0], ["Sb", "2d", "1/3", "2/3", 0.4934], ["Sb", "3f", 0.6954, 0, 0.5], ["O", "6g", 0.104, 0.2128, 0.2366], ["O", "6g", 0.1174, 0.589, 0.2711], ["O", "6g", 0.2206, 0.7752, 0.7184]], "relaxed_in": "r²SCAN+U (U = 1.7 eV on Mn)", "starting_structure": "a measured one from the Crystallography Open Database"}, "values": {"gap_slope_with_pressure_meV_per_GPa": 0.6, "gap_slope_with_log_volume_eV": -0.09, "least_direct_gap_slope_with_log_volume_eV": -0.09, "log_moment_slope_with_log_volume": 0.04, "hydrostatic_bulk_modulus_GPa": 156}, "ground_state": {"method": "r²SCAN+U", "program": "dft", "energy_above_hull_meV_per_atom": 0, "band_gap_eV": 1.07, "band_gap_with_spin_orbit_eV": 1.08, "magnetic_order": "ferrimagnetic", "kind_of_order_is_decided_in_this_method": false}, "notes_on_the_results": {"notes": ["With 2% less and more volume (steps of 0.02 in ln V), and the shape and atoms relaxed, in the same magnetic order, the pressure changes by +3.26 and −2.98 GPa, which is a bulk modulus of 156 GPa. Each 1% of volume changes a by 0.24% and c by 0.52%.", "The r²SCAN+U gap changes by +2 meV when squeezed and by −2 meV when stretched, so dE/d ln V is −0.09 eV and dE/dP is 0.6 meV per GPa.", "The gap stays direct, so the least direct gap has nearly the same slope.", "The integral of the spin density's size, which is 0.55 μB per atom, changes by −0.09% when squeezed and by +0.09% when stretched, so d ln m/d ln V is 0.04. The net moment doesn't change.", "A slope of under 1 eV in the volume is within the method's error, so even its sign is unsure.", "The remaining notes are on the crystal's structure and ground state.", "The magnetic order is undecided, since the lowest states are too close to rank with confidence.", "The gap depends on the order: in r²SCAN+U and on the same k-points, another state, with opposed spins and no net moment, has a gap that is 0.20 eV wider."]}, "run_times": {"this_property": ["r²SCAN+U relaxation in a fixed cell, 7 runs (27 atoms, 144 k-points, spin-polarised): from 70 s (2 steps) to 2.8 min (5 steps) on 16 vCPUs (AMD EPYC), summing to 14 min.", "r²SCAN+U single point with band energies, 3 runs (27 atoms, 144 k-points, spin-polarised): from 51 s (bands at 51 k-points) to 92 s (bands at 37 k-points) on 16 vCPUs, summing to 3.6 min.", "Together these used 4.6 vCPU-hours."]}}